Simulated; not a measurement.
{"formula": "In2Ta3Cl9", "space_group": "C2/m", "property": "point defect", "of": {"defect": "Cl vacancy", "site": ["Cl", "4i", 0.2698, 0, 0.3022]}, "method": {"name": "HSE06 supercell at one k-point, with the atoms held where r²SCAN+rVV10 left them after a search in PBEsol, and corrected for its size", "program": "VASP 6.6.1, with our DFT code for the band gap and the permittivities, and pydefect 0.10.1 for the correction", "known_error": "Seven anion vacancies' levels were 0.5 eV from measured ones on average."}, "notes": ["Only the nearest neighbours are listed, so longer bonds may be left out.", "The remaining notes are on the crystal's structure and ground state.", "The gap of a halide in r²SCAN+rVV10 is typically 25 to 35% too narrow, by our tests.", "With spin–orbit coupling a gap in r²SCAN+rVV10 is usually too narrow, so it needn't be nearer the real one than the gap without."], "caution": "Some of these results are doubtful; see the notes after them.", "values": {"host_band_gap_eV": 1.67, "stable_charges": null, "transition_levels": [{"charges": "+1/-1", "above_valence_band_eV": null, "below_conduction_band_eV": null}]}, "structure": {"cell": {"a": 11.067, "b": 14.834, "c": 9.483, "beta": 117.2}, "sites": [["In", "8j", 0.1007, 0.1477, 0.34], ["Ta", "4i", 0.3992, 0, 0.1345], ["Ta", "8j", 0.1274, 0.4035, 0.1417], ["Cl", "4g", 0, 0.2686, 0], ["Cl", "4i", 0.1908, 0, 0.6609], ["Cl", "4i", 0.2698, 0, 0.3022], ["Cl", "8j", 0.033, 0.3838, 0.3294], ["Cl", "8j", 0.2096, 0.2218, 0.6745], ["Cl", "8j", 0.2288, 0.1163, 0.9908]], "relaxed_in": "r²SCAN+rVV10", "starting_structure": "a calculated one from the Materials Project"}, "ground_state": {"method": "r²SCAN+rVV10", "program": "our DFT code", "energy_above_hull_meV_per_atom": 0, "magnetic_order": "none"}, "notes_on_the_results": {"notes": ["Charges from +3 to −1 were calculated, in a supercell of 56 atoms whose images lie 11.1 Å apart. There, at one mean-value k-point, away from Γ, VASP relaxed 17 defect structures with PBEsol, and then, with r²SCAN+rVV10, the best at each charge that the defect held. A relaxation stops, often at its first step in the second functional, once it is predicted to gain under 4 meV more in the first or 8 meV in the second, and that gain is counted. One that runs out of steps may have up to 50 meV left. The size correction (after Kumagai and Oba) uses a static permittivity of 9.7 to 12.4 by axis. Of three sites it is on the one that is lowest at a charge of +1, by 0.00 and 1.47 eV in PBEsol. Its other charges were started only there, and on another site its levels may differ. Of the six sites that Cl has, only three were calculated.", "VASP then ran HSE06 on two of the defect's structures and on the perfect cell, with the atoms held. Those are the states that were stable in r²SCAN or might become so, and the hybrid hasn't tested any other charge. The valence-band top is the perfect cell's highest level, moved by r²SCAN's step from its k-point to the true top, and the gap of 1.7 eV is HSE06's by our DFT code. These values leave out spin–orbit coupling, which narrows the ground state's gap by 0.12 eV.", "The study in r²SCAN has these doubts. At a charge of −1, but for the move of the conduction-band bottom to HSE06's, electrons are bound hardly more deeply than in the perfect crystal, if at all, and may lie on the host. So that charge isn't counted. A separate search, for the crystal's doping limits, found this defect lower, with a formation energy at the valence-band top of 2.60 eV at a charge of −1, though perhaps on another site. So a stable charge or a level may be missing or wrong here. Whether a charge more negative than 0 is stable isn't known, since that turns on an energy that this method can't give. The hybrid ran only on its structures, so a level beside a charge of −1 isn't settled here either.", "As the Fermi level rises through the gap, the defect's charge seems to go from +1 to −1. (+1/−1) isn't settled: at a charge of 0, the search for a trapped electron found only one that has at most a quarter of its orbital on any one atom, and whose depth this method can't give. Such a carrier can still be a small polaron that one atom shares with its neighbours. By r²SCAN or r²SCAN+rVV10, with the self-interaction taken out, most that we examined had over two thirds of their orbital on seven atoms. Whatever that state's energy, the charges +1 and −1 cross 1.21 eV above the valence-band top and 0.46 eV below the conduction-band bottom, so the donor level is at least that deep. The charge of −1 may not be stable at all, since the state at a charge of 0 may lie lower.", "Counting from the valence-band top, the study from r²SCAN+rVV10's energies, in the same gap, has (+1/−1) unsettled at 1.10 eV. Not all of that study's levels are settled.", "At a charge of +1, its nearest Ta (at first 2.58 Å away) moves about 0.1 Å outwards, and its 2 nearest In (at first 3.01 Å away) move about 0.3 Å outwards. At a charge of −1, one In atom nearby moves 1.4 Å towards the site, and then has 3 Cl at 2.93 to 3.43 Å and 1 In at 2.99 Å, while one other In atom moves 1.4 Å towards the site."]}, "run_times": {"this_property": ["Our DFT code, r²SCAN single point (28 atoms, 16 k-points): 22 s on 4 vCPUs (AMD EPYC).", "Our DFT code, r²SCAN single point (28 atoms, 60 k-points): 17 s on 16 vCPUs (AMD EPYC).", "Our DFT code, r²SCAN single point with band energies, 2 runs (28 atoms, 16 k-points): 15 s (bands at 15 k-points) and 21 s (bands at 45 k-points) on 16 vCPUs (AMD EPYC).", "Our DFT code, HSE06 single point with band energies (28 atoms, 3×3×3 k-mesh, bands at 3 k-points): 4.2 min on 32 vCPUs (AMD EPYC).", "Our DFT code, r²SCAN single point with band energies (28 atoms, 36 k-points, bands at 4 k-points): 8 s on 16 vCPUs (AMD EPYC).", "Our DFT code, r²SCAN DFPT Γ-point phonons, permittivity and Born charges with their ground state (28 atoms, 36 k-points, further k-points of its own for the field's response): 3.1 min on 16 vCPUs (AMD EPYC).", "pydefect, finite-size charge corrections, 32 runs: 2 to 4 s each on 4 vCPUs (AMD EPYC), summing to 89 s.", "Its runs, timed or not, include those on the perfect crystal, and the semilocal search for the defect's structures."]}}